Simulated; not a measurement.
{"reaction": "[GeCl₂(OH)₂(H₂O)] + Cl⁻ + H⁺ ⇌ [GeCl₃(OH)] + 2 H₂O", "what": "Exchange of hydroxide, oxide or water for Cl⁻, and a proton, to give Ge(IV) with 3 × chloride, at a net charge of 0", "ligand": {"name": "chloride", "as_a_neutral_molecule": "HCl", "SMILES_without_its_movable_protons,_and_with_its_donors_numbered": "[Cl-:1]"}, "about": "An equilibrium in water at 25 °C and infinite dilution, of the sort that decides what wet etches, cleans and polishes dissolve and keep in solution. A complex here has one central atom, and is given in its lowest form found, with whatever number of bound waters that has. Ions and ligands are crossed to fill series, so many of these species would really precipitate, polymerise or react further, or form too slowly to be seen, and none of that is considered.", "series": ["Exchange of hydroxide, oxide or water for Cl⁻, and a proton, to give M(IV) with 3 × chloride, at a net charge of 0", "Exchange of hydroxide, oxide or water for L, with a charge of −1, and a proton, to give Ge(IV) with 3 × L, at a net charge of 0", "Exchange of hydroxide, oxide or water for Cl⁻, and a proton, to give Ge(IV) with n × chloride, at a net charge of 0", "Exchange of hydroxide, oxide or water for Cl⁻, and a proton, to give Ge(IV) with 3 × chloride, at a net charge of q"], "method": {"solvent": "There are two models of the water, both inside a continuum. The fuller one gives each solute 12 explicit outer waters, beyond any that are bound to its centre. The other has no outer waters. The continuum has no hydrogen bonds, and hydrates small or highly charged ions too weakly, so without outer waters a reaction that neutralises charge is often too favourable by many powers of ten.", "structures": "The learned potential OrbMol-v2, with a cheap continuum and corrections from DFT, searched the number of bound waters, the donors, the protons' places, the shape and the conformation. The lowest forms were then relaxed in B3LYP-D4 by PySCF, in C-PCM water with SMD's radii, with def2-SVP on H to F, def2-TZVP on heavier atoms (less the main groups' f functions), and diffuse functions on N, chalcogens and halogens. They were ranked by their free energy in ωB97M-V, the main method, less 8 kJ/mol for each bound water, which is our estimate of its gain from outer waters. The lowest was given outer waters, as were any close second and any likely form with one or two more bound waters, which may last only among outer ones. The lowest of those was then taken, by that method and the potential's vibrations, or by DFT's own where those were in doubt. It's used in every method. The model with no outer waters uses the form from which that cluster was begun, which needn't be its own lowest. Except under its clusters, a species is described below as it is with no outer waters.", "outer_waters": "The learned potential searched about 250 arrangements of the outer waters on that form, and B3LYP-D4 relaxed the whole of the likeliest cluster in which the solute keeps its protons and ligands. Its vibrations are from one-sided differences of DFT's forces, less the potential's estimate of their anharmonic error. A solute X has the chemical potential of X(H₂O)₁₂, less that of (H₂O)₁₂ at a twelfth of the liquid's concentration. One minimum so stands for the liquid's many arrangements. Bound waters may come off as it relaxes, which leaves more than 12 outer ones, and those further ones are subtracted at water's own chemical potential. The solute's conformation isn't searched again among the waters, so it may keep an inner hydrogen bond that they would really open. A free ligand, or an ion with only water's ligands, usually has the mean of two or three independent searches. Any CCSD(T) value with outer waters is ωB97M-V's, plus what CCSD(T) changes in the reaction without them, in which each proton is for this counted as H₃O⁺ less H₂O. There is none if a species has another form among the waters.", "free_energies": "All methods share the terms for nuclear motion: a rigid rotor with B3LYP-D4's unscaled harmonic vibrations, from differences of its forces, with Grimme's free-rotor entropy for modes under about 100 cm⁻¹. Small imaginary wavenumbers, which waters' nearly free turns often give, count as real. The terms include the spin's multiplicity and the symmetry number, which for a complex and its clusters is that of its donors on the nearest ideal polyhedron, halved if it's chiral and its ligand isn't. A linear complex has the whole molecule's, if that is larger. Other forms, conformers and orbital degeneracy aren't counted. Solutes are at 1 mol/L, and water is the pure liquid.", "energies": "Final energies are single points by PySCF, in the def2-TZVPD basis with density fitting, in SMD's continuum of water at 25 °C, with SMD18's radii for Br and I and at least 2 Å for each metal. Elements past Kr have def2's scalar-relativistic core potentials, and there is no other relativity, no spin–orbit coupling and no counterpoise correction. The second continuum is C-PCM, with 1.2 times the van der Waals radii (1.32 Å for H, and at least 2.4 Å for metals) and no surface tensions. The values in a vacuum are on the same structures. There most ions with two or more negative charges don't bind their last electrons, which only the basis holds in. CCSD(T) is a composite estimate of its basis limit in a vacuum, with ωB97M-V's solvation energy added: Hartree–Fock in quadruple zeta, MP2's correlation extrapolated from triple and quadruple zeta (both by PySCF), and Psi4's DLPNO-CCSD(T) less its local MP2 in triple zeta, with its normal cut-offs, but for a tight one on pairs and looser ones on triples. The bases are jun-cc-pV(n+d)Z for H, B to F and Al to Cl, cc-pwCVnZ for the d block, and aug-cc-pwCVnZ less its highest diffuse shell for the heavier p block, with core potentials from Cu on. The d block's outer cores and the heavier p block's d shells are correlated, and other cores are frozen. On 14 small reactions of ours, the local approximation was 0.014 eV (0.6% of their mean size) from canonical CCSD(T) on average, and at most 0.04 eV (3%), and bound every complex a little too weakly.", "water": "With outer waters, a water molecule's chemical potential is the step from (H₂O)₁₂ to (H₂O)₁₃, by the means of about 16 searches of each. Without them, it's that of one molecule in the continuum, at 55.34 mol/L.", "protons": "With outer waters, the proton's chemical potential is calculated, as the step from (H₂O)₁₂ to H⁺(H₂O)₁₂. Without them it isn't calculated: its hydration free energy is −1112.5 kJ/mol, which Tissandier and colleagues derived from measurements (as given by Kelly, Cramer and Truhlar, J. Phys. Chem. B 111, 408).", "properties": "Charges, spins and Wiberg's bond orders are of ωB97M-V's orbitals in SMD, in intrinsic atomic orbitals that are built on the free atoms' Hartree–Fock orbitals. The frontier levels are that calculation's too, where the lowest empty one is often a diffuse state, and the dipole is about the centre of mass.", "tests": "Of 464 species that were searched again with twice the starts, 13 came out over 14 kJ/mol lower with outer waters, which is 2.5 powers of ten in a constant, and 13 as much higher. The largest fall was 25 kJ/mol. Of 925 searches of outer waters on ions that had several, 1 ended over 25 kJ/mol above their middle one, or the lower of two. Such a stray is left out, but wouldn't be noticed in a complex with a ligand, which nearly always has only one. In 189 reactions with no outer waters, ωB97M-V/def2-QZVPPD was 2.9 kJ/mol from the main method on average (4.2% of their free energies' mean size). In 189 reactions with no outer waters, ωB97M-V by Psi4 was 0.9 kJ/mol from the main method on average (1.3% of their free energies' mean size).", "runs": "The runs below include those on rival forms, whose warnings needn't apply to the forms that are used."}, "doubts": ["Some of these results are doubtful; see the notes after them."], "results": [{"model": "with 12 outer waters", "equation": "[GeCl₂(OH)₂(H₂O)] + Cl⁻ + H⁺ ⇌ [GeCl₃(OH)] + 2 H₂O", "known_error": "We found too few measured constants of this sort to check it. As a rough guide, this is the check of our binding constants. Against 553 binding constants that were measured, or follow from measured constants, ωB97M-V's values with 12 outer waters were 2.5 powers of ten off on average (50% of their mean size), with a mean error of +1.8.", "scatter": "Independent searches of one solute's outer waters scatter by about 6 kJ/mol, which here is a standard deviation of about 1.5 in the value.", "log₁₀ K of exchange": {"ωB97M-V": -7.6, "PBE0-D3(BJ)": -7.0, "r²SCAN-D4": -9.8, "CCSD(T)": -4.4}, "agreement": "The 4 methods agree in sign, and span 5.4, or 71% of ωB97M-V's value. They share the structures and the model of the water, whose errors aren't in that spread."}, {"model": "with no outer waters", "equation": "[GeCl₂(OH)₂(H₂O)] + Cl⁻ + H⁺ ⇌ [GeCl₃(OH)] + 2 H₂O", "known_error": "We found too few measured constants of this sort to check it. As a rough guide, this is the check of our binding constants. Against 553 binding constants that were measured, or follow from measured constants, ωB97M-V's values with no outer waters were 9.3 powers of ten off on average (185% of their mean size), with a mean error of +9.3.", "log₁₀ K of exchange": {"ωB97M-V": 4.1, "PBE0-D3(BJ)": 8.1, "r²SCAN-D4": 5.4, "LC-ωPBE-D3(BJ)": 8.4, "CCSD(T)": 8.9}, "agreement": "The 5 methods agree in sign, and span 4.8, or 117% of ωB97M-V's value. They share the structures and the model of the water, whose errors aren't in that spread.", "in_another_continuum": {"ωB97M-V in C-PCM": -0.5}}], "free_energy's_parts_kJ_per_mol": {"ωB97M-V energy in a vacuum": -1403.5, "ωB97M-V SMD solvation": 257.5, "the protons' cited hydration": 1112.5, "B3LYP-D4 nuclear motion, with spin and symmetry": 10.2, "total with no outer waters": -23.2, "ωB97M-V change to the model with outer waters": 66.5, "total with 12 outer waters": 43.3}, "species": [{"species": "[GeCl₂(OH)₂(H₂O)]", "spin": "singlet", "coordination_number": 5, "shape": "trigonal bipyramidal", "opposite_each_other": ["Cl and H₂O"], "bonds_to_the_centre": [{"donor": "Cl", "B3LYP-D4_lengths_Å": [2.181, 2.268], "ωB97M-V_bond_orders": [0.83, 0.71]}, {"donor": "OH", "B3LYP-D4_lengths_Å": [1.783, 1.784], "ωB97M-V_bond_orders": [0.77, 0.77]}, {"donor": "H₂O", "B3LYP-D4_lengths_Å": [2.149], "ωB97M-V_bond_orders": [0.3]}], "ωB97M-V_charges_e": {"Ge": 1.44, "Cl, on average": -0.39, "H₂O": 0.21, "OH, on average": -0.44}, "most_positive_proton": {"on": "O", "ωB97M-V_charge_e": 0.445, "B3LYP-D4_bond_length_Å": 0.974}, "ωB97M-V_levels_eV": {"highest filled": -10.88, "lowest empty": 0.253}, "ωB97M-V_dipole_D": 5.44, "ωB97M-V_SMD_solvation_energy_kJ_per_mol": -71.3, "CCSD_T1_diagnostic": 0.0116, "B3LYP-D4_zero_point_energy_kJ_per_mol": 145.5, "symmetry_number": 1, "searched": {"relaxations by the learned potential": 264, "constitutions ranked by DFT": 10, "forms that DFT began to relax": 7}, "other_forms": [{"form": "[GeCl₂(OH)₂]", "spin": "singlet", "shape": "tetrahedral", "donors": {"Cl": 2, "OH": 2}, "free_energy_above_it_with_no_outer_waters_kJ_per_mol": {"ωB97M-V": -18.0, "PBE0-D3(BJ)": -21.6, "r²SCAN-D4": -14.7, "LC-ωPBE-D3(BJ)": -24.4}}], "forms_compared_with_outer_waters": {"about": "Each is from its own search, and as DFT left it. Their free energies are by ωB97M-V and the learned potential's vibrations, and are unsure by about 10 kJ/mol. ", "forms": [{"form": "[GeCl₂(OH)₂(H₂O)]", "spin": "singlet", "shape": "trigonal bipyramidal", "donors": {"Cl": 2, "H₂O": 1, "OH": 2}, "free_energy_kJ_per_mol": 0}, {"form": "[GeCl₂(OH)₂]", "spin": "singlet", "shape": "tetrahedral", "donors": {"Cl": 2, "OH": 2}, "free_energy_kJ_per_mol": 5}]}, "its_clusters_with_outer_waters": [{"hydrogen_bonds_given_to_the_outer_waters": 4, "hydrogen_bonds_taken_from_them": 3, "ωB97M-V_charge_on_them_e": 0.18, "B3LYP-D4_bonds_to_the_centre_Å": {"Cl": [2.206, 2.307], "OH": [1.782, 1.794], "H₂O": [2.0]}, "ωB97M-V_chemical_potential_less_that_with_no_outer_waters_kJ_per_mol": -5.5}]}, {"species": "Cl⁻", "spin": "singlet", "ωB97M-V_most_negative_donor's_charge_e": -1.0, "ωB97M-V_levels_eV": {"highest filled": -8.9, "lowest empty": 2.17}, "ωB97M-V_dipole_D": 0.0, "ωB97M-V_SMD_solvation_energy_kJ_per_mol": -269.7, "CCSD_T1_diagnostic": 0.0066, "B3LYP-D4_zero_point_energy_kJ_per_mol": 0.0, "symmetry_number": 1, "its_clusters_with_outer_waters": [{"hydrogen_bonds_given_to_the_outer_waters": 0, "hydrogen_bonds_taken_from_them": 4, "ωB97M-V_charge_on_them_e": -0.25, "ωB97M-V_chemical_potential_less_that_with_no_outer_waters_kJ_per_mol": -32.2}, {"hydrogen_bonds_given_to_the_outer_waters": 0, "hydrogen_bonds_taken_from_them": 4, "ωB97M-V_charge_on_them_e": -0.27, "ωB97M-V_chemical_potential_less_that_with_no_outer_waters_kJ_per_mol": -30.5}, {"hydrogen_bonds_given_to_the_outer_waters": 0, "hydrogen_bonds_taken_from_them": 4, "ωB97M-V_charge_on_them_e": -0.26, "ωB97M-V_chemical_potential_less_that_with_no_outer_waters_kJ_per_mol": -31.9}]}, {"species": "[GeCl₃(OH)]", "spin": "singlet", "coordination_number": 4, "shape": "tetrahedral", "bonds_to_the_centre": [{"donor": "Cl", "B3LYP-D4_lengths_Å": [2.142, 2.152, 2.152], "ωB97M-V_bond_orders": [0.9, 0.88, 0.88]}, {"donor": "OH", "B3LYP-D4_lengths_Å": [1.761], "ωB97M-V_bond_orders": [0.81]}], "ωB97M-V_charges_e": {"Ge": 1.27, "Cl, on average": -0.29, "OH": -0.4}, "most_positive_proton": {"on": "O", "ωB97M-V_charge_e": 0.433, "B3LYP-D4_bond_length_Å": 0.975}, "ωB97M-V_levels_eV": {"highest filled": -11.72, "lowest empty": -0.159}, "ωB97M-V_dipole_D": 2.33, "ωB97M-V_SMD_solvation_energy_kJ_per_mol": -21.8, "CCSD_T1_diagnostic": 0.0112, "B3LYP-D4_zero_point_energy_kJ_per_mol": 45.7, "symmetry_number": 3, "searched": {"relaxations by the learned potential": 352, "constitutions ranked by DFT": 9, "forms that DFT began to relax": 8}, "B3LYP-D4_harmonic_wavenumbers_cm⁻¹": "125 128 157 192 198 223 384 416 426 708 944 3733", "B3LYP-D4_atoms_Å": "Ge 0.000 0.000 0.000; Cl 1.435 -0.757 -1.399; Cl -1.694 0.788 -1.068; Cl 0.883 1.602 1.133; O -0.432 -1.373 1.014; H -1.101 -1.160 1.690", "its_clusters_with_outer_waters": [{"hydrogen_bonds_given_to_the_outer_waters": 1, "hydrogen_bonds_taken_from_them": 2, "ωB97M-V_charge_on_them_e": 0.05, "B3LYP-D4_bonds_to_the_centre_Å": {"Cl": [2.147, 2.154, 2.156], "OH": [1.747]}, "ωB97M-V_chemical_potential_less_that_with_no_outer_waters_kJ_per_mol": 18.5}], "the_first_cluster's_B3LYP-D4_atoms_Å": "Ge 0.000 0.000 0.000; Cl 1.539 -0.562 1.387; Cl -0.243 2.140 0.037; Cl -1.858 -0.887 0.638; O 0.486 -0.580 -1.575; H -0.108 -0.249 -2.354; O 1.266 -2.401 -6.028; H 1.774 -2.731 -5.244; H 1.578 -1.479 -6.215; O 1.878 0.149 -6.783; H 1.491 0.766 -6.117; H 1.229 0.120 -7.523; O -0.103 -3.283 -2.441; H -0.606 -2.999 -3.236; H 0.081 -2.445 -1.975; O 2.423 -3.269 -3.700; H 1.564 -3.397 -3.234; H 2.771 -2.435 -3.306; O -2.750 -2.952 -6.932; H -1.934 -2.981 -7.486; H -3.287 -2.241 -7.315; O 0.836 1.809 -4.823; H 0.138 1.273 -4.372; H 0.368 2.572 -5.193; O -0.951 0.178 -3.537; H -1.810 0.530 -3.195; H -1.146 -0.657 -4.043; O -1.164 -2.185 -4.783; H -0.302 -2.240 -5.270; H -1.844 -2.428 -5.454; O 0.055 -0.249 -8.876; H -0.123 -1.204 -8.709; H -0.795 0.193 -8.729; O 3.094 -0.808 -2.557; H 2.218 -0.663 -2.139; H 3.719 -0.849 -1.818; O -0.291 -2.925 -8.190; H 0.019 -3.616 -8.795; H 0.342 -2.917 -7.431; O -3.213 1.237 -2.443; H -3.930 1.422 -3.069; H -3.611 0.646 -1.784"}], "notes_on_the_results": {"doubts": ["[GeCl₃(OH)]: In a cluster with outer waters: It has an imaginary wavenumber of 149i cm⁻¹, which was counted as real, so it may not be a minimum."]}, "run_times": ["a search by a learned potential (OrbMol-v2, with a cheap continuum), with single points by B3LYP-D4 in C-PCM water in PySCF, 3 runs (3 to 13 atoms): 18 to 81 s each on 8 vCPUs (AMD EPYC, Intel Xeon).", "relaxation of the likeliest forms by B3LYP-D4 in C-PCM water, in PySCF, 4 runs (12 to 13 atoms): 67 to 231 s each on 8 vCPUs (AMD EPYC).", "a search by a learned potential (OrbMol-v2, with a cheap continuum), with single points and forces by B3LYP-D4 in C-PCM water in PySCF, 2 runs (12 to 13 atoms): 117 to 136 s each on 8 vCPUs (AMD EPYC, Intel Xeon).", "relaxation of the likeliest forms by B3LYP-D4 in C-PCM water, in PySCF (3 atoms): 17 s on 4 vCPUs (AMD EPYC).", "vibrations by B3LYP-D4 in C-PCM water, in PySCF, 4 runs (3 to 10 atoms): 5 to 199 s each on 4 vCPUs (AMD EPYC, Intel Xeon).", "def2-TZVPD single points in PySCF, in four functionals in SMD water, and in ωB97M-V also in C-PCM and a vacuum, 9 runs (1 to 13 atoms): 9 to 456 s each on 4 vCPUs (AMD EPYC, Intel Xeon).", "a search for forms with more bound waters by a learned potential (OrbMol-v2, with a cheap continuum), with single points by B3LYP-D4 in C-PCM water in PySCF, 2 runs (12 to 13 atoms): 32 to 43 s each on 8 vCPUs (AMD EPYC).", "a search of outer waters by a learned potential (OrbMol-v2, with a cheap continuum), 6 runs (37 to 46 atoms): 345 to 940 s each on 32 vCPUs (AMD EPYC, Intel Xeon).", "relaxation with outer waters by B3LYP-D4 in C-PCM water, in PySCF, 6 runs (37 to 46 atoms): 310 to 2,421 s each on 16 vCPUs (AMD EPYC, Intel Xeon).", "def2-TZVPD single points in PySCF, in three functionals in SMD water, 3 runs (42 to 46 atoms): 684 to 862 s each on 16 vCPUs (AMD EPYC).", "vibrations with outer waters by B3LYP-D4 in C-PCM water, in PySCF, 6 runs (37 to 46 atoms): 642 to 2,218 s each on 32 vCPUs (AMD EPYC).", "single point by B3LYP-D4 in C-PCM water, in PySCF (1 atoms): 11 s on 4 vCPUs (AMD EPYC).", "def2-TZVPD single points in PySCF, in three functionals in SMD water, 3 runs (37 atoms): 535 to 639 s each on 8 vCPUs (AMD EPYC, Intel Xeon)."]}